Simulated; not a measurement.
{"formula": "Li2In2GeSe6", "space_group": "Cc", "property": "relaxed structure and ground state", "method": {"name": "r²SCAN", "program": "dft", "in_general": "The crystal is relaxed with density functional theory in a plane-wave PAW code, using r²SCAN, a meta-GGA functional, with spin. DFT starts from a learned potential's guess (PET-MAD or PET-OMat) where that lies near the starting structure, and from the starting structure too where the guess goes far. A few collinear magnetic orders are tried wherever a moment survives, and the relaxation keeps the starting symmetry unless such an order lowers it. All this is at 0 K, for perfectly ordered crystals, without zero-point energy, spin–orbit coupling, a Hubbard U or long-range dispersion forces."}, "values": {"volume_Å3_per_atom": 26.52, "density_g_per_cm3": 4.5, "formation_energy_eV_per_atom": -0.841, "cohesive_energy_eV_per_atom": 3.29, "band_gap_eV": 1.67, "least_direct_gap_eV": 1.67, "magnetic_order": "none"}, "structure": {"cell": {"a": 12.868, "b": 7.54, "c": 12.783, "beta": 109.79}, "sites": [["Li", "4a", 0, 0.1017, 0], ["Li", "4a", 0.2078, 0.2917, 0.6644], ["In", "4a", 0.0195, 0.409, 0.311], ["In", "4a", 0.3446, 0.0694, 0.0071], ["Ge", "4a", 0.2724, 0.2324, 0.2499], ["Se", "4a", 0.0147, 0.2558, 0.4925], ["Se", "4a", 0.1972, 0.2581, 0.0569], ["Se", "4a", 0.2022, 0.9783, 0.3051], ["Se", "4a", 0.2239, 0.4847, 0.3303], ["Se", "4a", 0.3951, 0.2259, 0.6213], ["Se", "4a", 0.4647, 0.2473, 0.3045]], "relaxed_in": "r²SCAN", "starting_structure": "a measured one from the Crystallography Open Database", "before_relaxation": {"space_group": "Cc", "cell": {"a": 12.723, "b": 7.453, "c": 12.67, "beta": 109.83}, "sites": [["Li", "4a", 0, 0.099, 0], ["Li", "4a", 0.2073, 0.306, 0.6514], ["In", "4a", 0.0189, 0.4084, 0.3067], ["In", "4a", 0.3421, 0.0711, 0.0029], ["Ge", "4a", 0.2721, 0.2323, 0.2472], ["Se", "4a", 0.0131, 0.2558, 0.4877], ["Se", "4a", 0.1963, 0.264, 0.0536], ["Se", "4a", 0.1995, 0.9772, 0.3009], ["Se", "4a", 0.2247, 0.4853, 0.3295], ["Se", "4a", 0.3947, 0.2253, 0.6164], ["Se", "4a", 0.4654, 0.248, 0.299]]}}, "measured": ["Measured at an unlisted temperature: a = 12.723 Å, b = 7.453 Å, c = 12.670 Å and β = 109.83° (Yin et al., Inorganic Chemistry, 2012; COD 4329226). The relaxed volume is 3.3% larger. In the measured cell, the relaxed fractional coordinates put every atom within 0.16 Å of its measured place."], "notes_on_the_results": {"notes": ["Relaxed Li₂In₂GeSe₆: space group Cc, 22 atoms in the primitive cell, 26.52 Å³ per atom, 4.50 g/cm³", "Neighbours: Li1 and Li2 have 4 Se at 2.64 to 2.73 Å [LiSe₄, with angles of 85 to 124°]. In1 and In2 have 4 Se at 2.61 to 2.64 Å [InSe₄, with angles of 90 to 117°]. Ge has 4 Se (3 at 2.33 and 1 at 2.35 Å) [GeSe₄ tetrahedron, angles 104 to 115°]. Se1 and Se5 have 2 In at 2.61 to 2.62 Å and 2 Li at 2.69 to 2.72 Å. Se2, Se3, Se4 and Se6 have 1 Ge at 2.33 to 2.35 Å, 1 In at 2.62 to 2.64 Å and 1 Li at 2.64 to 2.73 Å. The shortest In–Ge distance is 3.74 Å, Li–Ge 3.74 Å and In–In 3.90 Å.", "DFT ends in this structure both from the starting structure and from a learned potential's guess.", "Formation energy: −0.841 eV per atom, from bcc Li (space group Im-3m), tetragonal In (space group I4/mmm), Ge (space group Fd-3m) and trigonal Se (space group P3_121).", "Magnetism: no moments survive from a start with parallel spins.", "Band gap (r²SCAN): 1.67 eV, direct, at Γ."]}, "run_times": {"this_calculation": ["The learned potential PET-MAD, first guess at the structure, which DFT may not use (22 atoms): 12 s on 4 vCPUs (AMD EPYC).", "r²SCAN single point, 2 runs (22 atoms, 18 k-points, spin-polarised): 58 to 63 s each on 4 vCPUs (Intel Xeon).", "r²SCAN single point (22 atoms, 64 k-points): 12 s on 16 vCPUs (AMD EPYC).", "r²SCAN relaxation, 2 runs (22 atoms, 5 steps): 12 s (18 k-points) and 20 s (15 k-points) on 16 vCPUs.", "r²SCAN single point with band energies (22 atoms, 18 k-points, bands at 60 k-points): 21 s on 16 vCPUs (AMD EPYC).", "r²SCAN single point with band energies (22 atoms, 18 k-points, bands at 5 k-points): 31 s on 4 vCPUs (AMD EPYC).", "Together these used 28 vCPU-minutes."]}}